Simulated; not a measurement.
{"formula": "MnCuAs", "space_group": "Pnma", "property": "effective masses", "method": {"name": "r²SCAN without spin–orbit coupling or phonons, as the bare bands' conductivity masses, averaged over each edge's carriers at 300 K", "program": "The DFT code and BoltzTraP2 26.3.1", "known_error": "Our tests don't cover masses that fail their checks, or that are from a gap under 0.1 eV."}, "notes": ["Carrier masses, by BoltzTraP2 on the DFT code's bands in r²SCAN without spin–orbit coupling, whose gap is 0.09 eV. They are averaged over the carriers in all of a band edge's valleys at 300 K, with one relaxation time. Below, k is in the reciprocal axes of the conventional cell. The figures in these notes are only a guide, and aren't given as values.", "The remaining notes are on the crystal's structure and ground state.", "r²SCAN can choose the wrong magnetic order, or give one to a crystal that really has none."], "caution": "Some of these results are doubtful; see the notes after them.", "structure": {"cell": {"a": 6.554, "b": 3.845, "c": 7.22}, "sites": [["Mn", "4c", 0.0388, 0.25, 0.1768], ["Cu", "4c", 0.1182, 0.25, 0.5567], ["As", "4c", 0.2425, 0.25, 0.875]], "relaxed_in": "r²SCAN", "starting_structure": "a calculated one from the Materials Project"}, "values": {"electron_mass_mₑ": null, "hole_mass_mₑ": null}, "ground_state": {"method": "r²SCAN", "program": "dft", "energy_above_hull_meV_per_atom": 49, "magnetic_order": "antiferromagnetic"}, "notes_on_the_results": {"notes": ["Electrons, whose edge lies at a point near k = (0.36, 0, 0): 0.15 mₑ along b, 0.58 along c and 0.86 along a, with a harmonic mean of 0.32. Their density-of-states mass, with all bands and valleys, is 1.20 mₑ. At the edge's own wavevector, the next band of its spin lies 0.64 eV higher. Among the states within 0.1 eV of the edge, that vertical distance falls to zero.", "Holes, whose edge lies at a point near k = (0, 0.1, 0): 0.14 mₑ along c, 0.39 along b and 1.77 along a, with a harmonic mean of 0.29. Their density-of-states mass, with all bands and valleys, is 0.86 mₑ. At the edge's own wavevector, the next band of its spin lies 0.59 eV lower. Among the states within 0.1 eV of the edge, that vertical distance falls to about 0.17 eV.", "With a gap under 0.1 eV the masses are unsure, since a slight error in the levels could close it, or change a light mass greatly.", "The remaining notes are on the crystal's structure and ground state.", "Calculated moments can open a gap as narrow as this crystal's in one that is really a metal, as r²SCAN's do in TaSe₂, though a real gap may also be wider."]}, "run_times": {"this_property": ["r²SCAN single point with band energies, 6 runs (12 atoms, 224 k-points, spin-polarised): from 26 s (bands at 63 k-points) to 71 s (bands at 266 k-points) on 16 vCPUs (AMD EPYC), summing to 5.5 min.", "BoltzTraP2, band interpolation and Boltzmann transport (12 atoms, 10 bands, 776 irreducible k-points): 32 s on 4 vCPUs (Intel Xeon).", "Together these used 90 vCPU-minutes."]}}